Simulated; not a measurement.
{"formula": "Zn2MnSbO6", "space_group": "P1", "property": "electric field gradients and quadrupole couplings", "method": {"name": "r²SCAN+U (U = 1.7 eV on Mn)", "program": "dft", "known_error": "In our tests on 74 crystals, none a known magnet or with a U, 83 quadrupole couplings lay typically 10% from the measured ones, but small ones can be far off, and in four salts with nearly degenerate d orbitals Fe's Mössbauer splittings were mostly 1.6 to 3 times too large."}, "notes": ["The gradients are for atoms at rest. Vzz is the tensor's principal value of largest size. A coupling is the size of eQVzz/h, for the isotope's tabulated quadrupole moment Q (Stone, IAEA, INDC(NDS)-0833, 2021). A site's number counts its element's sites in the structure's order.", "Spin–orbit coupling is left out, which can move the gradients at and beside Sb. In our tests it moved some heavy elements' by next to nothing, and Bi's in Bi₂Se₃ by over half.", "The gradients are those of the magnetic state, whose order, uneven filling of the orbitals or slight distortion can give a site a gradient or an asymmetry that the structure's symmetry forbids. Where it makes a site's atoms differ, the largest is given. An NQR line leaves out the hyperfine field of that order, which would split it.", "The remaining notes are on the crystal's structure and ground state.", "In our tests on oxides, the gap in r²SCAN with a U missed measured ones by 0.5 eV on average, and was about as often too wide as too narrow.", "r²SCAN+U can choose the wrong magnetic order, or give one to a crystal that really has none."], "caution": "Some of these results are doubtful; see the notes after them.", "values": {"sites": {"Zn1": {"Vzz_1e21_V_per_m2": 5.5, "asymmetry": 0.21, "isotope": "67Zn", "quadrupole_coupling_size_MHz": 16.2, "highest_NQR_line_MHz": 4.83}, "Zn2": {"Vzz_1e21_V_per_m2": 6.79, "asymmetry": 0.25, "isotope": "67Zn", "quadrupole_coupling_size_MHz": 20.0, "highest_NQR_line_MHz": 5.94}, "Mn": {"Vzz_1e21_V_per_m2": -2.56, "asymmetry": 0.26, "isotope": "55Mn", "quadrupole_coupling_size_MHz": 20.4, "highest_NQR_line_MHz": 6.04}, "Sb": {"Vzz_1e21_V_per_m2": -8.86, "asymmetry": 0.11, "Vzz_axis": "towards a neighbouring O", "isotope": "121Sb", "quadrupole_coupling_size_MHz": 116, "highest_NQR_line_MHz": 34.8}, "O1": {"Vzz_1e21_V_per_m2": 7.98, "asymmetry": 0.75, "isotope": "17O", "quadrupole_coupling_size_MHz": 4.94, "highest_NQR_line_MHz": 1.36}, "O2": {"Vzz_1e21_V_per_m2": 6.68, "asymmetry": 0.99, "isotope": "17O", "quadrupole_coupling_size_MHz": 4.13, "highest_NQR_line_MHz": 1.1}, "O3": {"Vzz_1e21_V_per_m2": 8.66, "asymmetry": 0.89, "isotope": "17O", "quadrupole_coupling_size_MHz": 5.36, "highest_NQR_line_MHz": 1.44}, "O4": {"Vzz_1e21_V_per_m2": -7.89, "asymmetry": 0.9, "isotope": "17O", "quadrupole_coupling_size_MHz": 4.89, "highest_NQR_line_MHz": 1.31}, "O5": {"Vzz_1e21_V_per_m2": 9.17, "asymmetry": 0.67, "isotope": "17O", "quadrupole_coupling_size_MHz": 5.68, "highest_NQR_line_MHz": 1.59}, "O6": {"Vzz_1e21_V_per_m2": 7.44, "asymmetry": 0.88, "isotope": "17O", "quadrupole_coupling_size_MHz": 4.61, "highest_NQR_line_MHz": 1.24}}}, "structure": {"cell": {"a": 5.074, "b": 5.203, "c": 5.343, "alpha": 63.14, "beta": 89.91, "gamma": 62.11}, "sites": [["Zn", "1a", 0, 0, 0], ["Zn", "1a", 0.4829, 0.0186, 0.4925], ["Mn", "1a", 0.267, 0.4602, 0.8409], ["Sb", "1a", 0.7694, 0.4551, 0.3479], ["O", "1a", 0.046, 0.2935, 0.1195], ["O", "1a", 0.1568, 0.2933, 0.6281], ["O", "1a", 0.3894, 0.5625, 0.1153], ["O", "1a", 0.5261, 0.5789, 0.6158], ["O", "1a", 0.6765, 0.9191, 0.1515], ["O", "1a", 0.8644, 0.9902, 0.6202]], "relaxed_in": "r²SCAN+U (U = 1.7 eV on Mn)", "starting_structure": "a calculated one from the Alexandria database"}, "ground_state": {"method": "r²SCAN+U", "program": "dft", "energy_above_hull_meV_per_atom": 41, "magnetic_order": "antiferromagnetic"}, "notes_on_the_results": {"notes": ["By Löwdin's projections, Sb's p orbital along the axis of Vzz holds 0.60 electrons, and the two across it 0.60 each on average. These counts move charge from anions to cations, so they compare only between sites with like neighbours, and to about 0.03 electron. In our tests an imbalance of under 0.2 electron followed the gradient poorly.", "Where the asymmetry is near 1, Vzz's sign and axis say little.", "The remaining notes are on the crystal's structure and ground state.", "The electrons with a U may settle in several states, and this is the lowest that a search found in this cell."]}, "run_times": {"this_property": ["r²SCAN+U single point with electric field gradients (20 atoms, 192 k-points, spin-polarised): 53 s on 16 vCPUs (AMD EPYC).", "r²SCAN+U single point (20 atoms, 192 k-points, spin-polarised): 58 s on 16 vCPUs (AMD EPYC).", "Together these used 30 vCPU-minutes."]}}